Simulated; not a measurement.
{"formula": "MgCd3O4", "space_group": "Pmmm", "property": "point defect", "of": {"defect": "Mg on Cd's site", "site": ["Cd", "2t", 0.5, 0.5, 0.2448]}, "method": {"name": "HSE06 supercell at one k-point, with the atoms held where r²SCAN left them after a search in PBEsol, and corrected for its size", "program": "VASP 6.6.1, with our DFT code for the band gap and the permittivities, and pydefect 0.10.1 for the correction"}, "notes": ["VASP then ran HSE06 on one of the defect's structures and on the perfect cell, with the atoms held. Those are the states that were stable in r²SCAN or might become so, and the hybrid hasn't tested any other charge. The valence-band top is the perfect cell's highest level, moved by r²SCAN's step from its k-point to the true top, and the gap of 1.3 eV is HSE06's by our DFT code.", "An electron that might trap itself beside it wasn't sought. Only the nearest neighbours are listed, so longer bonds may be left out.", "The remaining notes are on the crystal's structure and ground state.", "The gap of an oxide of Zn, Cd, In or tetravalent Sn in r²SCAN is often half the real one."], "caution": "Some of these results are doubtful; see the notes after them.", "values": {"host_band_gap_eV": 1.29, "stable_charges": [0], "transition_levels": []}, "structure": {"cell": {"a": 3.233, "b": 4.614, "c": 6.56}, "sites": [["Mg", "1a", 0, 0, 0], ["Cd", "1c", 0, 0, 0.5], ["Cd", "2t", 0.5, 0.5, 0.2448], ["O", "1e", 0, 0.5, 0], ["O", "1g", 0, 0.5, 0.5], ["O", "2s", 0.5, 0, 0.2247]], "relaxed_in": "r²SCAN", "starting_structure": "a calculated one from the Open Quantum Materials Database"}, "ground_state": {"method": "r²SCAN", "program": "our DFT code", "energy_above_hull_meV_per_atom": 66, "magnetic_order": "none"}, "notes_on_the_results": {"notes": ["Charges from +2 to −2 were calculated, in a supercell of 80 atoms whose images lie 10.3 Å apart. There, at one mean-value k-point, away from Γ, VASP relaxed 17 defect structures with PBEsol, and then, with r²SCAN, the best at each charge that the defect held. A relaxation stops, often at its first step in the second functional, once it is predicted to gain under 4 meV more in the first or 8 meV in the second, and that gain is counted. One that runs out of steps may have up to 50 meV left. The size correction (after Kumagai and Oba) uses a static permittivity of 17 to 71 by axis. Of two sites it is on the one that is lowest at a charge of 0, by 0.52 eV in PBEsol. Its other charges were started only there, and on another site its levels may differ.", "The defect is neutral at every Fermi level, with no level found in the gap. No positive state was found to be stable in the gap. No negative state was found to be stable in the gap.", "Counting from the valence-band top, the study from r²SCAN's energies, in the same gap, has no level in the gap.", "At a charge of 0, it has 6 O at 2.12 to 2.20 Å, where Cd had 6 O at 2.28 to 2.33 Å.", "Another form of this crystal is 5 meV per atom lower, so this one may be unstable to a distortion that this supercell can't hold."], "on_the_method": {"known_error": "This sort of defect wasn't checked systematically, but donors' levels deeper than 0.1 eV were 0.3 eV from measured ones on average, and anion vacancies' 0.5 eV."}}, "run_times": {"this_property": ["Our DFT code, r²SCAN single point (8 atoms, 96 k-points): 7 s on 4 vCPUs (Intel Xeon).", "Our DFT code, HSE06 single point with band energies (8 atoms, 144 k-points, bands at 3 k-points): 56 s on 16 vCPUs (Intel Xeon).", "Our DFT code, r²SCAN single point with band energies (8 atoms, 250 k-points, bands at 4 k-points): 12 s on 4 vCPUs (Intel Xeon).", "Our DFT code, r²SCAN DFPT Γ-point phonons, permittivity and Born charges with their ground state (8 atoms, 360 k-points, further k-points of its own for the field's response): 77 s on 16 vCPUs (Intel Xeon).", "Our DFT code, r²SCAN DFPT Γ-point phonons with their ground state (8 atoms, 1,540 k-points): 74 s on 16 vCPUs (Intel Xeon).", "pydefect, finite-size charge corrections, 18 runs: 2 to 4 s each on 4 vCPUs (AMD EPYC), summing to 49 s.", "Its runs, timed or not, include those on the perfect crystal, and the semilocal search for the defect's structures."]}}